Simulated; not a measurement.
{"formula": "Gd3Mg3Hg2Zn", "space_group": "P-62m", "property": "electric field gradients and quadrupole couplings", "method": {"name": "r²SCAN", "program": "dft", "known_error": "These runs use the DFT code's usual PAW data, as the ground state did."}, "notes": ["The gradients are for atoms at rest. Vzz is the tensor's principal value of largest size. A coupling is the size of eQVzz/h, for the isotope's tabulated quadrupole moment Q (Stone, IAEA, INDC(NDS)-0833, 2021).", "Spin–orbit coupling is left out, which can move the gradients at and beside Gd and Hg. In our tests it moved some heavy elements' by next to nothing, and Bi's in Bi₂Se₃ by over half.", "The gradient at Gd is less sure than the known error says: in our tests on three metals, Gd's was 0.4 to 1.6 times the measured one.", "We haven't compared a gradient at Hg with measurement, so the known error doesn't cover it.", "The remaining notes are on the crystal's structure and ground state.", "r²SCAN can choose the wrong magnetic order in a metal."], "caution": "Some of these results are doubtful; see the notes after them.", "values": {"sites": {"Gd": {"Vzz_1e21_V_per_m2": 8.57, "asymmetry": 0.51, "isotope": "155Gd", "quadrupole_coupling_size_MHz": 263, "highest_NQR_line_MHz": 137}, "Mg": {"Vzz_1e21_V_per_m2": -0.47, "asymmetry": 0.69, "isotope": "25Mg", "quadrupole_coupling_size_MHz": 2.25, "highest_NQR_line_MHz": 0.628}, "Hg": {"Vzz_1e21_V_per_m2": 15.0, "asymmetry": 0.26, "Vzz_axis": "along c", "isotope": "201Hg", "quadrupole_coupling_size_MHz": 141, "highest_NQR_line_MHz": 71.1}, "Zn": {"Vzz_1e21_V_per_m2": 1.79, "asymmetry": 0.51, "isotope": "67Zn", "quadrupole_coupling_size_MHz": 5.29, "highest_NQR_line_MHz": 1.52}}}, "structure": {"cell": {"a": 7.812, "c": 4.145}, "sites": [["Gd", "3f", 0.4099, 0, 0], ["Mg", "3g", 0.7588, 0, 0.5], ["Hg", "2d", "1/3", "2/3", 0.5], ["Zn", "1a", 0, 0, 0]], "relaxed_in": "r²SCAN", "starting_structure": "a calculated one from the Open Quantum Materials Database"}, "ground_state": {"method": "r²SCAN", "program": "dft", "energy_above_hull_meV_per_atom": 0, "magnetic_order": "antiferromagnetic"}, "notes_on_the_results": {"notes": ["At Gd, Mg and Zn, a coarser mesh of k-points may change the gradient by up to a quarter, or by 0.04 × 10²¹ V/m² where it is small.", "The gradients are those of the magnetic state, whose order, uneven filling of the orbitals or slight distortion can give a site a gradient or an asymmetry that the structure's symmetry forbids. Where it makes a site's atoms differ, the largest is given. Vzz runs from +8.13 to +8.57 at Gd and from −0.47 to −0.26 at Mg. An NQR line leaves out the hyperfine field of that order, which would split it.", "The remaining notes are on the crystal's structure and ground state.", "In its magnetic order, a distortion strains the crystal by up to 0.4% and shifts atoms by up to 0.02 Å, which is averaged out in the structure that is given."]}, "run_times": {"this_property": ["r²SCAN single point with electric field gradients (18 atoms, 432 k-points, spin-polarised): 2.2 min on 16 vCPUs (Intel Xeon).", "r²SCAN single point with electric field gradients on a coarser k-mesh as a check (18 atoms, 240 k-points, spin-polarised): 89 s on 16 vCPUs (Intel Xeon).", "Together these used 59 vCPU-minutes."]}}